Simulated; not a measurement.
{"material": "amorphous In₇₂Sn₂₂Zn₆ oxide", "nominal_atomic_percent": {"In": 27.91, "O": 61.24, "Sn": 8.53, "Zn": 2.33}, "how_its_cells_were_made": "The learned potential PET-MAD-S 1.6 cooled 6 melts of about 100 atoms (starting temperature 3500 to 4200 K) at 76 to 280 K/ps, with its pressure corrected to DFT's, to 45% of their starting temperature, and then to 300 K in a few ps. VASP, in r²SCAN+rVV10 without spin, then relaxed each glass's atoms and volume at 0 K. Springs kept the hot anions from pairing. So fast a quench leaves more disorder than a real glass has, and the composition may really crystallise or unmix.", "cells": 6, "density": {"method": "The volume that VASP's r²SCAN+rVV10 gave after the learned potential's quench.", "known_error": "It was 4% from the measured density (root mean square) in 45 oxide glasses and dense films.", "g_per_cm3": 6.74}, "thermal_conductivity": {"method": "Calculated by the harmonic theory of Allen and Feldman, in r²SCAN+rVV10 without spin, by our plane-wave PAW DFT code. That relaxed each cell's atoms again at its volume, to 0.003 eV/Å, and found its force constants by perturbation theory, at 500 eV and Γ. They were interpolated to 4×4×4 wavevectors, with the long-ranged forces of the Born charges. A mode's diffusivity sums its couplings to the others by the heat flux, and we gave that sum's delta function a Gaussian's standard deviation of 0.98 to 1 meV, which is four spacings of the lower half of the modes. The modes have Bose–Einstein statistics, and the structure is frozen at every temperature. Anharmonicity, the long free paths of sound waves, any electrons' heat and a film's interfaces are left out.", "known_error": "It usually reads low, and it failed its check on films. For about 55 bulk oxide glasses at room temperature, it gave a median 0.8 of the measured value, and 0.65 to 1.1 for eight in ten. About a quarter of those were measured as diffusivities, which we multiplied by our own heat capacities. For 19 oxide and nitride films the median was 0.8 too, but that range was 0.5 to 1.6, and it predicted the changes between one laboratory's films no better than assuming none. In–Zn and In–Ga–Zn oxides read 0.45 to 0.75, and no oxide of Hf or Zr could be checked. Other temperatures are nearly unchecked, and the cold values can be much lower still, as Si₃N₄'s was at 100 K.", "numerical_tests": "In tests on three to fourteen oxide cells each, other k-points, a higher cutoff or HSE06 moved the value at 300 K by under 2%. Twice the atoms moved Al₂O₃'s by 2%, and SiO₂'s by −1 ± 8%. VASP's force constants, with our own sum, agreed within 3% in two cells.", "at_300_k_w_per_m_k": 0.78, "its_standard_error_over_the_cells": 0.02, "by_cell_at_300_k_w_per_m_k": {"1": 0.761, "2": 0.793, "3": 0.818, "4": 0.727, "5": 0.82, "6": 0.758}, "thermal_diffusivity_at_300_k_mm2_per_s": 0.315, "by_temperature_w_per_m_k": {"100 K": 0.439, "150 K": 0.576, "200 K": 0.671, "250 K": 0.735, "300 K": 0.78, "400 K": 0.833, "500 K": 0.862, "600 K": 0.879}}, "minimum_thermal_conductivity": {"method": "Cahill and Pohl's formula, for comparison, with the speeds of sound from Voigt's averages of VASP's r²SCAN+rVV10 elastic constants. For those a learned potential proposed how the ions follow a strain.", "known_error": "For about 75 oxides and nitrides, the value at 300 K was a median 1.0 times the measured one, and 0.7 to 1.6 for eight in ten. Such cells' Young's moduli average about a fifth under the measured ones, so the speeds are probably a tenth low.", "longitudinal_and_transverse_speeds_km_per_s": [5.02, 2.51], "at_300_k_w_per_m_k": 0.9, "at_high_temperature_w_per_m_k": 1.0}, "thermodynamics": {"method": "Our harmonic sums over the same r²SCAN+rVV10 modes of our DFT code, at constant volume.", "known_error": "They weren't checked against measurements. They leave out anharmonicity, expansion, the glass transition and the configurational entropy.", "heat_capacity_j_per_g_k": {"100 K": 0.166, "150 K": 0.24, "200 K": 0.297, "250 K": 0.338, "300 K": 0.367, "400 K": 0.403, "500 K": 0.424, "600 K": 0.436}, "vibrational_entropy_at_300_k_j_per_k_and_mole_of_atoms": 22.0, "zero_point_energy_mev_per_atom": 61.8}, "vibrations": {"method": "Our sums over the same harmonic r²SCAN+rVV10 modes and Allen–Feldman diffusivities of our DFT code, with the cells pooled. A participation ratio is 1 where all atoms share a mode's energy equally.", "known_error": "They weren't checked against measurements. In four cells of various glasses, VASP's wavenumbers agreed within about 5 cm⁻¹ (root mean square). So small a cell describes the lowest band poorly, and overstates a localised mode's participation ratio.", "columns": ["per cent of the modes", "their mean diffusivity in mm²/s", "per cent of the conductivity at 300 K", "their mean participation ratio at Γ", "per cent of the infrared intensity at Γ, by the Born charges of every cell"], "by_wavenumber_per_cm": {"0 to 50": [2.0, 0.793, 6.4, 0.16, 0.3], "50 to 100": [9.5, 0.462, 17.5, 0.27, 1.4], "100 to 150": [12.2, 0.41, 19.6, 0.31, 2.6], "150 to 200": [9.9, 0.376, 14.2, 0.37, 4.6], "200 to 250": [8.5, 0.266, 8.3, 0.37, 6.2], "250 to 300": [7.3, 0.197, 5.0, 0.34, 8.9], "300 to 350": [6.8, 0.232, 5.2, 0.29, 12.0], "350 to 400": [6.0, 0.249, 4.7, 0.26, 13.2], "400 to 450": [6.4, 0.255, 4.7, 0.26, 14.6], "450 to 500": [6.8, 0.256, 4.7, 0.27, 12.5], "500 to 550": [6.4, 0.246, 3.8, 0.26, 9.0], "550 to 600": [6.1, 0.224, 3.0, 0.23, 6.1], "600 to 650": [5.7, 0.176, 2.0, 0.18, 4.3], "650 to 700": [3.9, 0.105, 0.8, 0.1, 2.4], "700 to 750": [2.0, 0.038, 0.1, 0.05, 1.5], "750 to 800": [0.4, 0.007, 0.0, 0.02, 0.4], "800 to 850": [0.1, 0.007, 0.0, 0.02, 0.1]}}, "dielectric_response": {"method": "Perturbation theory in r²SCAN+rVV10 by our DFT code, on a shifted 2×2×2 mesh, with the ions' part from the harmonic modes at Γ. One soft mode can dominate that part in a cell, so these are medians over every cell.", "known_error": "These weren't themselves checked against measurements. In 356 oxide cells both constants were a median 2% above those of a method in VASP, whose static constant erred by about 25% against measured oxides. That one was 1.6 to 1.8 times too high for five of nine films with much La or Zr, and only 0.4 to 0.6 of the four highest measured constants, those of Nb₂O₅, SrTa₂O₆, LaLuO₃ and a bismuth borate.", "electronic_dielectric_constant": 4.43, "static_dielectric_constant": 16.6, "mean_born_charges_e": {"In": 3.28, "O": -2.13, "Sn": 3.97, "Zn": 2.16}}, "notes_on_the_results": {"remarks": ["1 of the 6 melts showed Bragg peaks at first, and ended amorphous only when cooled again, faster."]}, "run_times": ["r²SCAN+rVV10 relaxation, perturbation theory with a field and Allen–Feldman sums in our DFT code, 6 runs (98 to 101 atoms): 596 to 817 s each on 16 vCPUs (AMD EPYC)."]}